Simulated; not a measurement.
{"formula": "CuPdScO4", "space_group": "Imma", "property": "band gap", "method": {"name": "HSE06, without phonons or spin–orbit coupling, but for the values that name the coupling", "program": "dft", "known_error": "We have no test on such crystals, and in our tests on nine compounds of Pd, Pt or Ir without moments, none an oxide, fluoride or chloride, HSE06 missed the measured gap by 0.3 eV on average, either way."}, "notes": ["HSE06's band edges were sought on its k-mesh, at points where the ground state's bands lie at or near their edges, and where its own levels pointed to a narrower gap. So a place that symmetry doesn't fix is usually taken from those bands, and is only rough.", "The change that spin–orbit coupling makes to the gap is from HSE06 made self-consistent with it.", "Coordinates of k are in the reciprocal axes of the conventional cell.", "The remaining notes are on the crystal's structure and ground state.", "r²SCAN binds monovalent Cu in oxides too weakly against divalent Cu and the metal, by about 0.1 eV for each Cu atom in our test against measurement. So it makes Cu₂O unstable against CuO and Cu, though the real one is stable."], "structure": {"cell": {"a": 6.102, "b": 6.202, "c": 8.495}, "sites": [["Cu", "4e", 0, 0.25, 0.6237], ["Pd", "4c", 0.25, 0.25, 0.25], ["Sc", "4a", 0, 0, 0], ["O", "8h", 0, 0.0233, 0.2503], ["O", "8i", 0.229, 0.25, 0.0083]], "relaxed_in": "r²SCAN", "starting_structure": "a calculated one from the Alexandria database"}, "values": {"band_gap_eV": 0.87, "gap_type": "indirect", "valence_top_at": "Γ", "conduction_bottom_at": "near k = (0.41, 0.46, 0)", "least_direct_gap_eV": 1.09, "least_direct_gap_at": "near k = (0.38, 0.43, 0)", "band_gap_with_spin_orbit_eV": 0.79, "least_direct_gap_with_spin_orbit_eV": 1.08}, "ground_state": {"method": "r²SCAN", "program": "dft", "energy_above_hull_meV_per_atom": 123, "band_gap_eV": 0.25, "magnetic_order": "none"}, "run_times": {"this_property": ["HSE06 single point with band energies (14 atoms, 108 k-points, bands at 6 k-points): 44 s on 16 vCPUs (Intel Xeon).", "HSE06 single point (14 atoms, 108 k-points): 24 s on 16 vCPUs (Intel Xeon).", "r²SCAN+SOC single point with band energies (14 atoms, 4×4×4 k-mesh, with a search for the band edges over many further k-points): 13 s on 16 vCPUs (Intel Xeon).", "HSE06+SOC single point with band energies (14 atoms, 108 k-points, bands at 2 k-points): 3.4 min on 32 vCPUs (Intel Xeon).", "Together these used 2.2 vCPU-hours."]}}